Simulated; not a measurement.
{"formula": "TlCoZrSe3", "space_group": "P2_1/m", "property": "magnetic ordering temperature, exchange couplings and magnons", "method": {"name": "r²SCAN linear response, with a classical Monte Carlo", "program": "The DFT code and UppASD 6.0.2"}, "notes": ["These values belong to the calculated collinear order, which may well not be the real one, and another order would have others.", "The spins are turned slightly, with all the electrons free to relax, and the energy is mapped on E = −Σ J e·e over pairs of unit vectors, so a positive J favours parallel spins.", "The model leaves out anisotropy, which can hold a collinear order against a small gain.", "The Curie–Weiss temperature is much rougher than an ordering temperature, and can have the wrong sign where couplings compete.", "A coupling's neighbours are the number of such pairs that an atom of its first site has, on average.", "With the same couplings, quantum spins S would have mean-field and Curie–Weiss temperatures (S + 1)/S times as large as these classical ones.", "The values leave out spin–orbit coupling.", "The remaining notes are on the crystal's structure and ground state.", "r²SCAN's large moments can open a gap in a chalcogenide or pnictide of Fe, Co or Ni that is really a metal, as FeSe is, though a real gap may also be over twice as wide.", "r²SCAN+rVV10 can choose the wrong magnetic order, or give one to a crystal that really has none.", "r²SCAN puts the magnetic metals Cr, Fe and Co too low in energy beside many of their compounds, so this crystal's energy above the hull may be too high."], "caution": "Some of these results are doubtful; see the notes after them.", "structure": {"cell": {"a": 8.646, "b": 3.804, "c": 9.586, "beta": 111.7}, "sites": [["Tl", "2e", 0.2384, 0.25, 0.2554], ["Co", "2e", 0.0786, 0.25, 0.6079], ["Zr", "2e", 0.6969, 0.25, 0.1657], ["Se", "2e", 0.0984, 0.25, 0.8656], ["Se", "2e", 0.5376, 0.25, 0.8557], ["Se", "2e", 0.7786, 0.25, 0.458]], "relaxed_in": "r²SCAN+rVV10", "starting_structure": "a calculated one from the Alexandria database"}, "values": {"neel_temperature_K": null, "mean_field_temperature_K": null, "curie_weiss_temperature_K": -267, "model_keeps_the_order": false, "magnon_bandwidth_meV": null, "mean_spins_with_what_they_induce_μB": {"Co": 1.85}, "chief_couplings": [{"pair": "Co–Co", "distance_Å": 2.77, "neighbours": 2, "spins": "opposed", "J_meV": -27.0}, {"pair": "Co–Co", "distance_Å": 3.8, "neighbours": 2, "spins": "parallel", "J_meV": -9.3}, {"pair": "Co–Co", "distance_Å": 6.05, "neighbours": 2, "spins": "opposed", "J_meV": 2.1}, {"pair": "Co–Co", "distance_Å": 8.49, "neighbours": 2, "spins": "parallel", "J_meV": 0.08}, {"pair": "Co–Co", "distance_Å": 8.53, "neighbours": 2, "spins": "opposed", "J_meV": -0.21}]}, "ground_state": {"method": "r²SCAN+rVV10", "program": "dft", "energy_above_hull_meV_per_atom": 5, "magnetic_order": "antiferromagnetic"}, "notes_on_the_results": {"notes": ["In this calculation it is an insulator.", "All of one atom's couplings add up to: Co +31.7 meV. In such a sum each counts as positive where it favours this order. The model fades them out between 7 and 14 Å, and each sum is of the faded ones, though the chief couplings are given whole. In the model, parallel spins lie 50 meV per spin above this order, with the structure held.", "Cooled in UppASD, the model ends in a spiral or canted state, 5.2 meV per spin below this order. That gain is 24.6% of the cooled state's energy. In that state the Co–Co pairs at 2.77 Å that are opposed in this order have a mean cosine of −0.62, and the Co–Co pairs at 3.80 Å that are parallel in this order have a mean cosine of −0.22.", "In a classical Monte Carlo (UppASD) the cooled state orders at 13 K, against 162 K in mean field. Since that state isn't the collinear order that was calculated, neither of its temperatures is given as a value. Couplings from small turns may not hold so far from the calculated order, so they suggest only that turning some spins would lower it. Its couplings of over a twentieth of the strongest join the spins only into chains. The Monte Carlo's figure then rests on what little holds the order together, and on the shape of the sample that was simulated, so it isn't given as a value. Whether and where the real crystal orders would also depend on quantum fluctuations and on the anisotropy, which is left out.", "The response is on a k-mesh of 56 points, with a smearing of 0.05 eV."]}, "run_times": {"this_property": ["r²SCAN single point (24 atoms, 30 k-points, spin-polarised, light settings): 27 s on 16 vCPUs (Intel Xeon).", "r²SCAN single point with exchange couplings (24 atoms, 56 k-points, spin-polarised): 7.4 min on 16 vCPUs (Intel Xeon).", "UppASD, classical Heisenberg Monte Carlo temperature scan with the model's ground state (4 spins and 152 couplings per cell, supercells of some thousands of spins): 5.3 min on 2 vCPUs (AMD EPYC).", "Together these used 2.3 vCPU-hours."]}}